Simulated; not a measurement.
{"formula": "YMgZn2", "space_group": "P6_3/mmc", "property": "electric field gradients and quadrupole couplings", "method": {"name": "r²SCAN", "program": "dft", "known_error": "In our tests on 74 crystals, 83 quadrupole couplings of various elements lay typically 10% from the measured ones, and within 25% four times in five, though small ones can be far off."}, "notes": ["The gradients are for atoms at rest. Vzz is the tensor's principal value of largest size. A coupling is the size of eQVzz/h, for the isotope's tabulated quadrupole moment Q (Stone, IAEA, INDC(NDS)-0833, 2021)."], "caution": "Some of these results are doubtful; see the notes after them.", "structure": {"cell": {"a": 4.689, "c": 8.427}, "sites": [["Y", "2c", "1/3", "2/3", 0.25], ["Mg", "2a", 0, 0, 0], ["Zn", "4f", "1/3", "2/3", 0.5972]], "relaxed_in": "r²SCAN", "starting_structure": "a calculated one from the Open Quantum Materials Database"}, "values": {"sites": {"Y": {"Vzz_1e21_V_per_m2": -0.87, "asymmetry": 0.0}, "Mg": {"Vzz_1e21_V_per_m2": 1.47, "asymmetry": 0.0, "isotope": "25Mg", "quadrupole_coupling_size_MHz": 7.06, "highest_NQR_line_MHz": 2.12}, "Zn": {"Vzz_1e21_V_per_m2": -0.63, "asymmetry": 0.0, "Vzz_axis": "along c (towards a neighbouring Zn)", "isotope": "67Zn", "quadrupole_coupling_size_MHz": 1.85, "highest_NQR_line_MHz": 0.554}}}, "ground_state": {"method": "r²SCAN", "program": "dft", "energy_above_hull_meV_per_atom": 11, "magnetic_order": "none"}, "notes_on_the_results": {"notes": ["At Y and Mg, a coarser mesh of k-points may change the gradient by up to a quarter, or by 0.04 × 10²¹ V/m² where it is small.", "The remaining notes are on the crystal's structure and ground state.", "The crystal lies 11 meV per atom above another structure of this formula, one from the Materials Project in space group Fm-3m."]}, "run_times": {"this_property": ["r²SCAN single point with electric field gradients (8 atoms, 3,000 k-points): 9 s on 16 vCPUs (AMD EPYC).", "r²SCAN single point with electric field gradients (8 atoms, 1,568 k-points): 17 s on 4 vCPUs (AMD EPYC).", "Together these used 3.5 vCPU-minutes."]}}